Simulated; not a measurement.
{"formula": "MnF2", "space_group": "Pa-3", "property": "lattice thermal conductivity", "of": {"temperature_K": 300}, "method": {"name": "the phonons' Boltzmann equation with three-phonon, four-phonon and isotope scattering but none by spins, and wave-like tunnelling between branches, on forces from r²SCAN+U", "program": "The DFT code, phono3py 4.13 and FourPhonon 1.3, with our own scripts for the force constants", "known_error": "In our test of r²SCAN near 300 K on 7 crystals with such strongly damped phonons, it was typically a factor of 1.4 from the measured value, and mostly too low. None of those was a metal or a magnet, or held hydrogen."}, "notes": ["The conductivity is a mean over directions, for the perfect lattice as it is at 0 K, whether or not that survives to this temperature.", "The force constants were fitted to the forces in 62 randomly displaced supercells, with Born charges found by perturbation theory with PBEsol+U, on the crystal as relaxed in that, with a U of 3.9 eV on Mn.", "The strongest bonds set the cubic forces' share, which says little of a loosely held atom.", "The carriers' medians are weighted by the heat that each mode carries, and that of the free path needn't be the product of the other two. These medians follow whichever modes still carry the heat, so more scattering can raise them.", "Branches are counted from the lowest at each wavevector.", "The phonons' mesh has 729 wavevectors, and a listed mode's share of the heat is that of all its equivalent wavevectors together. The modes nearest Γ also stand for the longer waves that the mesh misses, so their shares, and those of the lowest frequencies, depend on the mesh.", "Tunnelling between branches is in the conductivity, and is left out of the shares of the heat and of the medians.", "The heat capacity and the diffusivity too are the vibrations' alone.", "Wavevectors q are in the reciprocal axes of the conventional cell.", "The remaining notes are on the crystal's structure and ground state.", "In our tests on five chlorides and bromides, the gap in r²SCAN with a U was up to 1.5 eV too narrow. We have tested no fluoride, whose gap may be several eV too narrow.", "r²SCAN+U can choose the wrong magnetic order, or give one to a crystal that really has none."], "caution": "Some of these results are doubtful; see the notes after them.", "values": {"conductivity_W_per_m_K": 3.5, "isotopically_pure_conductivity_W_per_m_K": 3.5, "conductivity_in_100_nm_grains_W_per_m_K": 3.1, "frequency_below_which_heat_is_carried_in_100_nm_grains_cm-1": {"50%": 91, "90%": 217}, "percent_of_heat_by_the_lowest_three_branches_in_100_nm_grains": 41, "lattice_thermal_diffusivity_mm2_per_s": 1.2, "isochoric_heat_capacity_MJ_per_m3_K": 3.04, "heat_carriers": {"median_free_path_nm": 5.0, "median_speed_km_per_s": 2.5, "median_lifetime_ps": 2.0, "percent_of_heat_capacity_that_carries_half_the_heat": 2.9}, "frequency_below_which_heat_is_carried_cm-1": {"50%": 84, "90%": 200}, "percent_of_heat_by_frequency_cm-1": {"0 to 50": 28, "50 to 100": 35, "100 to 150": 18, "150 to 200": 9, "200 to 250": 4, "250 to 300": 3, "over 300": 3}, "percent_of_heat_by_branch": {"1": 14, "2": 19, "3": 14, "4": 5, "5": 9, "6": 8, "7 to 36": 30}, "modes_that_carry_the_most_heat": [{"branch": 3, "at": "q = (1/9, 0, 0)", "equivalent_wavevectors": 6, "frequency_cm-1": 42, "speed_km_per_s": 5.9, "lifetime_ps": 16, "percent_of_heat": 8.3}, {"branch": 2, "at": "q = (1/9, 0, 0)", "equivalent_wavevectors": 6, "frequency_cm-1": 22, "speed_km_per_s": 3.0, "lifetime_ps": 25, "percent_of_heat": 3.5}, {"branch": 5, "at": "q = (1/9, 1/9, 0)", "equivalent_wavevectors": 12, "frequency_cm-1": 60, "speed_km_per_s": 5.5, "lifetime_ps": 4.4, "percent_of_heat": 3.4}, {"branch": 2, "at": "q = (1/9, 1/9, 0)", "equivalent_wavevectors": 12, "frequency_cm-1": 31, "speed_km_per_s": 3.1, "lifetime_ps": 14, "percent_of_heat": 3.3}, {"branch": 1, "at": "q = (1/9, 0, 0)", "equivalent_wavevectors": 6, "frequency_cm-1": 21, "speed_km_per_s": 2.9, "lifetime_ps": 21, "percent_of_heat": 2.6}, {"branch": 6, "at": "q = (2/9, 1/9, 1/9)", "equivalent_wavevectors": 24, "frequency_cm-1": 99, "speed_km_per_s": 4.6, "lifetime_ps": 2.4, "percent_of_heat": 1.9}, {"branch": 5, "at": "q = (1/9, 1/9, 1/9)", "equivalent_wavevectors": 8, "frequency_cm-1": 73, "speed_km_per_s": 5.6, "lifetime_ps": 4.0, "percent_of_heat": 1.8}, {"branch": 2, "at": "q = (2/9, 1/9, 1/9)", "equivalent_wavevectors": 24, "frequency_cm-1": 50, "speed_km_per_s": 2.8, "lifetime_ps": 5.7, "percent_of_heat": 1.7}], "heat_capacity_weighted_anharmonic_linewidth_percent_of_frequency": 4.8, "cubic_forces_at_classical_thermal_displacements_percent_of_harmonic": 22, "four_phonon_percent_of_heat_carrying_phonons_scattering": 12, "tunnelling_percent_of_conductivity": 17}, "measured": ["Measured on MnF2 (P42/mnm): thermal conductivity 7.7 W/(m K) (single crystal, along a, 300 K)."], "structure": {"cell": {"a": 5.245}, "sites": [["Mn", "4a", 0, 0, 0], ["F", "8c", 0.3363, 0.3363, 0.3363]], "relaxed_in": "r²SCAN+U (U = 1.7 eV on Mn)", "starting_structure": "a calculated one from the Alexandria database"}, "ground_state": {"method": "r²SCAN+U", "program": "dft", "energy_above_hull_meV_per_atom": 8, "magnetic_order": "antiferromagnetic"}, "notes_on_the_results": {"notes": ["The forces are those of the antiferromagnetic state that was calculated, at 0 K. Its spins then have less symmetry than the crystal, so the fit averages the force constants over their domains, and misses the harmonic forces by 0.2%. Heat that the spins carry is left out, and so is their scattering of phonons. That scattering would lower the lattice's part, above all where the spins are disordered. In our test at 300 K, MnF₂, MnO and MnTe, and NiO and Fe₂O₃ with a U, came out at 0.7 to 1.4 times their measured conductivities, but Cr₂O₃ at 3.4 times.", "The conductivity would be 12% higher without four-phonon scattering, and unchanged in the relaxation-time approximation.", "Our own correction for the longest sound waves, which phono3py's mesh samples poorly, gives 8% of the conductivity.", "The grains' walls are taken to scatter every phonon. The conductivity in grains includes 0.61 W/(m K) of tunnelling, which was calculated again with the walls' scattering added to the modes' widths.", "Tunnelling isn't calculated again for the mean values without four-phonon scattering and with one isotope of each element, but is held at 0.61 W/(m K).", "By the fitted force constants, the lowest optical mode at Γ is 44 cm⁻¹, with 61% of its kinetic energy on F and 39% on Mn; and the lowest mode of the waves that double the cell, at X, is 75 cm⁻¹, moving the atoms mostly across the wavevector, with 53% of its kinetic energy on Mn and 47% on F. A mode can be low because its atoms are heavy, so these shares needn't show which atom is held most loosely.", "At 300 K its phonons are strongly damped. Heat then also shifts their frequencies, which is left out, and can change the value by a third or more.", "A separate calculation of its harmonic spectrum, by frozen waves, found no imaginary mode at its own wavevectors.", "The remaining notes are on the crystal's structure and ground state.", "The crystal lies 8 meV per atom above another structure of this formula, a measured one (COD 9007535) in space group P4_2/mnm."]}, "run_times": {"this_property": ["Drawing of randomly displaced supercells: 1 s on 4 vCPUs (AMD EPYC).", "r²SCAN+U single point, 52 runs (spin-polarised): from 4 s (48 atoms, 6 k-points) to 43 s (60 atoms, 9 k-points) on 16 vCPUs, summing to 13 min.", "r²SCAN+U single point, 14 runs (spin-polarised): from 29 s (36 atoms, 6 k-points) to 46 s (36 atoms, 2×2×2 k-mesh) on 4 vCPUs (Intel Xeon), summing to 9.7 min.", "PBEsol+U single point, 2 runs (12 atoms, spin-polarised): 12 s (54 k-points) and 36 s (250 k-points) on 4 vCPUs (Intel Xeon).", "PBEsol+U relaxation (12 atoms, 54 k-points, spin-polarised, 4 steps): 27 s on 4 vCPUs (Intel Xeon).", "PBEsol+U single point with band energies (12 atoms, 250 k-points, bands at 139 k-points, spin-polarised): 19 s on 16 vCPUs (Intel Xeon).", "PBEsol+U single point with band energies (12 atoms, 250 k-points, bands at 10 k-points, spin-polarised): 33 s on 4 vCPUs (Intel Xeon).", "PBEsol+U DFPT permittivity and Born charges with their ground state (12 atoms, 54 k-points, further k-points of its own for the field's response, spin-polarised): 43 s on 16 vCPUs (Intel Xeon).", "phono3py and FourPhonon, phonon Boltzmann transport with three-phonon scattering and randomly sampled four-phonon processes, after a fit of force constants to given forces (12 atoms, 729 three-phonon q-points): 68 s on 16 vCPUs (AMD EPYC).", "Together these used 4.8 vCPU-hours."]}}